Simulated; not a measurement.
{"formula": "Nb5RuPt4", "space_group": "P4/mmm", "property": "Mössbauer parameters", "of": {"nucleus": "99Ru"}, "method": {"name": "r²SCAN", "program": "dft", "known_error": "In our tests its isomer shifts missed 11 measured ones by 0.06 mm/s on average, of a range of 1.9."}, "notes": ["The parameters are for atoms at rest. Velocities are for the γ ray of 89.4 keV. The coupling is eQVzz, for the excited level's tabulated quadrupole moment Q of +231 mb (Stone, IAEA, INDC(NDS)-0833, 2021).", "The isomer shift is against Ru metal, from the density at the nucleus by a straight line that is fitted to the measured shifts of 11 sites. Four of those are complex ions, which we calculated in salts of our own choice. We haven't compared this nucleus's calculated couplings with measured ones.", "Spin–orbit coupling is left out, which can move the gradients at and beside Pt. In our tests it moved some heavy elements' by next to nothing, and Bi's in Bi₂Se₃ by over half."], "values": {"sites": {"Ru": {"isomer_shift_mm_per_s": 0.12, "quadrupole_coupling_mm_per_s": 0.46, "Vzz_1e21_V_per_m2": 5.89, "asymmetry": 0, "Vzz_axis": "along c"}}}, "structure": {"cell": {"a": 2.822, "c": 20.208}, "sites": [["Nb", "1a", 0, 0, 0], ["Nb", "2g", 0, 0, 0.2025], ["Nb", "2g", 0, 0, 0.4063], ["Ru", "1d", 0.5, 0.5, 0.5], ["Pt", "2h", 0.5, 0.5, 0.1013], ["Pt", "2h", 0.5, 0.5, 0.3025]], "relaxed_in": "r²SCAN", "starting_structure": "a calculated one from the Alexandria database"}, "ground_state": {"method": "r²SCAN", "program": "dft", "energy_above_hull_meV_per_atom": 41, "magnetic_order": "none"}, "notes_on_the_results": {"notes": ["By Löwdin's projections, Ru's d orbitals hold 7.28 electrons, and dxy + dx²−y² − (dxz + dyz)/2 − dz² is +0.01, with z along the axis of Vzz. These counts move charge from anions to cations, so they compare only between sites with like neighbours, and to about 0.03 electron. A positive imbalance makes Vzz more positive, but uneven p orbitals, which aren't counted, often outweigh it."]}, "run_times": {"this_property": ["r²SCAN single point with electric field gradients (10 atoms, 2,646 k-points): 21 s on 16 vCPUs (AMD EPYC).", "r²SCAN single point with electric field gradients (10 atoms, 1,156 k-points): 37 s on 4 vCPUs (AMD EPYC).", "r²SCAN single point (10 atoms, 676 k-points): 29 s on 4 vCPUs (AMD EPYC).", "Together these used 10 vCPU-minutes."]}}